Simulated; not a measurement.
{"formula": "Ni2ZnGa", "space_group": "P4/mmm", "property": "Bader charges", "method": {"name": "r²SCAN, with Bader's analysis of the density", "program": "our DFT code", "known_error": "In our tests on over 100 crystals, our DFT code's and VASP's mean charges of an element differed by 0.01 e in the median, and by about 0.3 e at most, in perchlorates, where our DFT code's match a calculation with all the electrons."}, "notes": ["A Bader charge is not an oxidation state: in a salt it's usually smaller, and in an alloy it also counts how the atoms share the space.", "Our own script averages the atoms' charges, and gives any maximum of the density on a bond between two like atoms of a non-metal or metalloid to those atoms.", "Electrons between the atoms, as in an electride, count as an atom's unless the density has a maximum there."], "caution": "The crystal's structure or ground state is in some doubt; see the notes after the results.", "structure": {"cell": {"a": 3.847, "c": 3.175}, "sites": [["Ni", "2e", 0, 0.5, 0.5], ["Zn", "1a", 0, 0, 0], ["Ga", "1c", 0.5, 0.5, 0]], "relaxed_in": "r²SCAN", "starting_structure": "a calculated one from the Open Quantum Materials Database"}, "values": {"mean_charges_e": {"Ni": -0.28, "Zn": 0.26, "Ga": 0.3}, "mean_basin_volumes_Å3": {"Ni": 12.0, "Zn": 11.0, "Ga": 12.0}}, "ground_state": {"method": "r²SCAN", "program": "our DFT code", "energy_above_hull_meV_per_atom": 11, "magnetic_order": "none"}, "notes_on_the_results": {"notes": ["The remaining notes are on the crystal's structure and ground state.", "Another structure of this formula, one from the Materials Project in space group Fm-3m, lies 8 meV per atom below the crystal."]}, "run_times": {"this_property": ["Our DFT code, r²SCAN single point with Bader charges (4 atoms, 4,394 k-points): 38 s on 4 vCPUs (Intel Xeon)."]}}